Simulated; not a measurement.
{"formula": "LiBaB3S6", "space_group": "Cc", "property": "large polarons", "method": {"name": "r²SCAN, by Fröhlich's model and Feynman's solution of it, from the band masses, the Born charges and the vibrations at Γ", "program": "dft", "known_error": "In our tests on six simple semiconductors and halides, the electrons' coupling lay within 20% of the value that follows from measurements in five (listed by Devreese, arXiv:cond-mat/0004497) and was half of it in CuCl (whose measured phonon we took from memory), and holes, edges of d or f bands and compounds of Pb, Bi or Po weren't tested."}, "notes": ["Masses are in electron masses, at the polar phonons' energy from each band edge, and α is the Fröhlich coupling. The model leaves out short-range forces, which can trap a carrier whatever its α.", "Here k is in the reciprocal vectors of the cell that is given.", "The remaining notes are on the crystal's structure and ground state.", "The gap in r²SCAN is typically 20 to 30% too narrow, by our tests."], "structure": {"cell": {"a": 15.182, "b": 8.879, "c": 8.284, "beta": 117.45}, "sites": [["Li", "4a", 0, 0.1007, 0], ["Ba", "4a", 0.1577, 0.379, 0.4544], ["B", "4a", 0.1973, 0.042, 0.8814], ["B", "4a", 0.3281, 0.315, 0.9048], ["B", "4a", 0.417, 0.0003, 0.98], ["S", "4a", 0.0209, 0.3819, 0.0247], ["S", "4a", 0.0822, 0.0375, 0.3443], ["S", "4a", 0.2061, 0.2466, 0.8654], ["S", "4a", 0.2982, 0.0888, 0.4245], ["S", "4a", 0.3279, 0.4921, 0.3475], ["S", "4a", 0.4404, 0.202, 0.9879]], "relaxed_in": "r²SCAN", "starting_structure": "a measured one from the Crystallography Open Database"}, "values": {"electron_frohlich_coupling": 3.2, "electron_polaron_binding_meV": 95, "electron_polaron_mass_m_e": 3.2, "hole_frohlich_coupling": 3.81, "hole_polaron_binding_meV": 113, "hole_polaron_mass_m_e": 5.6, "mean_longitudinal_polar_phonon_meV": 29}, "ground_state": {"method": "r²SCAN", "program": "dft", "energy_above_hull_meV_per_atom": 0, "magnetic_order": "none"}, "notes_on_the_results": {"notes": ["ε∞ is 3.98 and ε₀ is 6.71, and 1/ε∞ − 1/ε₀, as a mean over directions, is 0.104. The longitudinal polar modes that screen most lie between 12 and 114 meV. One mean stands for them only roughly.", "Electrons, at a point near k = (0.55, 0.31, −0.27): the conductivity mass is 1.6, and α uses ⟨√m⟩² = 1.6. Summed over the polar modes, α is 3.20, and with a mean phonon of 28 meV the length √(ħ/2mω) is 9.1 Å. The polaron is bound by 94.7 meV, and its mass is 3.2.", "Holes, at a point near k = (0, 0.67, 0): the conductivity mass is 2.0, and α uses ⟨√m⟩² = 2.3. Summed over the polar modes, α is 3.81, and with a mean phonon of 28 meV the length √(ħ/2mω) is 7.8 Å. The polaron is bound by 113 meV, and its mass is 5.6. With the band's anisotropy, the coupling is taken to add to the polaron's mass as α = 4.24 would in a round band. By direction and band, the masses run from about 1.2 to 6.6 or more, so one mass stands for them only roughly."]}, "run_times": {"this_property": ["r²SCAN DFPT Γ-point phonons, permittivity and Born charges with their ground state (22 atoms, 24 k-points, further k-points of its own for the field's response): 62 s on 16 vCPUs (AMD EPYC).", "r²SCAN single point with band energies, 2 runs (22 atoms, 24 k-points): 32 s (bands at 197 k-points) and 60 s (bands at 393 k-points) on 16 vCPUs (AMD EPYC).", "r²SCAN single point with band energies, 2 runs (22 atoms, 24 k-points, bands at 1 k-point): 12 to 14 s each on 4 vCPUs (AMD EPYC).", "Together these used 43 vCPU-minutes."]}}